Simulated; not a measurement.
{"formula": "Sr2Cu2O5", "space_group": "Pbam", "property": "dilute substitutional solute", "of": {"solute": "Se"}, "method": {"name": "r²SCAN supercell, relaxed in a fixed cell and corrected for its strain", "program": "dft", "known_error": "In pure non-magnetic metals, plain r²SCAN missed 22 measured heats of solution by 0.13 eV on average and up to 0.5, 32 changes of volume by 0.6 Å³ and up to 3.8, with transition metals' the worst, and 18 bindings with a vacancy by 0.07 eV and up to 0.2, and all three heats at saturation were 0.3 to 0.7 eV too high; no compound was checked."}, "notes": ["One atom of Se took the place of one of Cu or Sr or O in a supercell of 108 atoms that repeats every 11.0 Å, and the atoms were relaxed in the fixed cell. Each of five unlike sites was calculated.", "An element's sites are numbered in the order in which the structure lists them."], "caution": "The crystal's structure or ground state is in some doubt; see the notes after the results.", "values": {"heat_of_solution_from_its_element_eV": null, "heat_of_solution_at_saturation_eV": null, "change_of_volume_Å3_per_solute_atom": null}, "structure": {"cell": {"a": 5.481, "b": 10.898, "c": 3.695}, "sites": [["Sr", "4g", 0.2168, 0.1348, 0], ["Cu", "4h", 0.2436, 0.3783, 0.5], ["O", "2b", 0, 0, 0.5], ["O", "4g", 0.2022, 0.4027, 0], ["O", "4h", 0.0105, 0.732, 0.5]], "relaxed_in": "r²SCAN", "starting_structure": "a calculated one from the Materials Project"}, "ground_state": {"method": "r²SCAN", "program": "dft", "energy_above_hull_meV_per_atom": 55, "magnetic_order": "none"}, "notes_on_the_results": {"notes": ["The cell has moments, which the pure crystal lacks, and would swell markedly, though the solute's nearest atoms move inwards. So the whole cell has probably taken a magnetic state, whose gain in energy then counts in the heat. The numbers below are only as calculated, and none counts as a value.", "Its heat of solution on Cu is −2.60 eV, counted from trigonal Se (space group P3_121), so dissolving it gives off heat. By these energies the host lies above a mixture of other phases, and so can't grow in equilibrium. The conditions that those would set stand in for its growth, and of them the one that needs the least of its gas is taken, with a chemical potential, counted from the element at 0 K, of −0.94 eV for Cu, in equilibrium with solid SrCu₂O₄ (structure by analogy), solid Sr₄Cu₂O₇ from the Materials Project and solid Sr₂CuO₃ from the Materials Project. Those conditions are richer in its gas than 1 bar at 1000 K, so that limit isn't kept here. The heat would be −0.34 eV on Sr, 1.00 eV on O2, 2.21 eV on O3 and 2.52 eV on O1. At saturation the heat on Cu is 0.14 eV, with chemical potentials, counted from the elements at 0 K, of −2.74 eV for Se and −0.94 eV for Cu, in equilibrium with solid SrCu₂O₄ (structure by analogy), solid Sr₄Cu₂O₇ from the Materials Project, solid Sr₂CuO₃ from the Materials Project and solid SrSeO₄ from the Materials Project. That heat depends on how stable solid SrCu₂O₄ really is, for which only a predicted structure was used. The higher the heat at saturation, the less dissolves. The host lies 55 meV per atom above its competing phases of other formulas, and is taken as level with them for the chemical potentials, which is a convention: setting them by the host and some of those phases could move a heat by many times that much.", "With the Se on Cu, relaxing moves the nearest atoms: 5 O by 0.09 to 0.34 Å inwards. The Se ends 0.05 Å off the site, and as nearest neighbours has 5 O at 1.70 to 1.79 Å. By the cell's stress and the host's bulk modulus, each atom of Se would swell the crystal by 8.5 Å³, or 70% of a mean atom's volume. For the fixed cell's strain, 0.02 eV has been taken off its energy there. For a large misfit, larger cells changed the heats by up to 0.2 eV in our three tests, and may change them by more. The Se itself has next to no moment. The cell has a net moment of 0.80 μB. The host's largest moments, up to 0.48 μB, are on 1 Cu at 3.9 Å from the solute's site. The heat is that of this magnetic state, though a real metal may screen such moments, and the functional may overstate them.", "On Sr the Se would change the volume by +2.2 Å³, and has 10 O at 1.78 to 3.32 Å and 4 Cu at 3.05 to 3.24 Å. On O2 it would change the volume by +24.7 Å³, and has 2 O at 1.80 Å and 2 Cu at 2.28 Å. On O3 it would change the volume by +23.7 Å³, ends 1.01 Å off the site, and has 1 O at 1.79 Å. On O1 it would change the volume by +24.1 Å³, and has 1 O at 1.94 Å and 2 Cu at 2.18 to 2.28 Å.", "No site between the atoms was calculated. Each cell was relaxed again after the Se had been pushed 0.3 Å off its place, so that no symmetry could hold it. That lowered the cell's energy by 0.61 eV for the lone Se on O3 and 0.42 eV for the lone Se on O1, and the results above are for those forms. A lower form may still have been missed. Zero-point motion and the entropy of vibrations are left out.", "The remaining notes are on the crystal's structure and ground state.", "Learned potentials relaxed some other structures of this formula and put them higher, and DFT didn't calculate them, so one may still be lower.", "By the formula's charges, there are holes on its Cu or its anions, which r²SCAN may spread too far. So the real crystal may have moments or a gap, as most other salts with such holes do in our calculations."]}, "run_times": {"this_property": ["Choice of a supercell: 2 s on 16 vCPUs (AMD EPYC).", "r²SCAN single point (18 atoms, 864 k-points): 19 s on 16 vCPUs (AMD EPYC).", "r²SCAN single point, 14 runs: from 19 s (18 atoms, 864 k-points) to 14 min (108 atoms, 144 k-points, spin-polarised) on 16 vCPUs (AMD EPYC), summing to 84 min.", "r²SCAN single point, 2 runs (108 atoms, 144 k-points, spin-polarised): 9.6 to 20 min each on 32 vCPUs.", "r²SCAN relaxation in a fixed cell, 19 runs (108 atoms, 3×3×3 k-mesh): from 88 s (5 steps) to 25 min (spin-polarised, 23 steps) on 16 vCPUs (AMD EPYC), summing to 94 min.", "Together these used 63 vCPU-hours.", "Its runs, timed or not, include those on the perfect crystal, but not any shared ones behind its elements' energies and its competing phases."]}}